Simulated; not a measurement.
{"material": "amorphous B₈₀N₂₀ at 2.949 g/cm³", "nominal_atomic_percent": {"B": 80.0, "N": 20.0}, "how_its_cells_were_made": "Learned potentials (NEPs) cooled 6 melts of about 100 atoms (starting temperature 4000 to 4300 K) at 8.7 to 38 K/ps, at the stated density. Of several coolings of each, the amorphous one of lowest energy was annealed by the learned potential PET-MAD. The amorphous ones were 6 from NEP89. VASP, in r²SCAN+rVV10 without spin, then relaxed each glass's atoms at 0 K. Springs hindered gas molecules from forming while it was hot. The density is an input. So fast a quench leaves far more dangling bonds than a real film has, and the composition may really crystallise or unmix.", "cells": 6, "density": {"method": "It's an input.", "g_per_cm3": 2.95}, "pressure": {"method": "The static pressure at that density, in r²SCAN+rVV10 by our DFT code.", "known_error": "It was within 1.5 GPa of VASP's in 19 films. It depends on the quench, and isn't a prediction of a deposited film's stress.", "caution": "Some of these results are doubtful; see the notes after them.", "gpa": 15.0, "notes_on_the_results": {"caution": ["At this density the quenched network is strongly compressed, so the values below aren't those of a film that is free of stress."]}}, "thermal_conductivity": {"method": "Calculated by the harmonic theory of Allen and Feldman, in r²SCAN+rVV10 without spin, by our plane-wave PAW DFT code. That relaxed each cell's atoms again at its volume, to 0.003 eV/Å, and found its force constants by perturbation theory, at 500 eV and the k-point (¼, ¼, ¼). They were interpolated to 4×4×4 wavevectors, with the long-ranged forces of the Born charges. Those forces are left out in cells 1, 2, 5 and 6, and the levels there are smeared by 0.05 eV. A mode's diffusivity sums its couplings to the others by the heat flux, and we gave that sum's delta function a Gaussian's standard deviation of 2.4 meV, which is four spacings of the lower half of the modes. The modes have Bose–Einstein statistics, and the structure is frozen at every temperature. Anharmonicity, the long free paths of sound waves, any electrons' heat and a film's interfaces are left out.", "known_error": "It failed its check, and can read far too low. For 17 films of silicon nitride, silicon and carbon at room temperature, it gave a median 0.7 of the measured value, and 0.4 to 1.0 for eight in ten. It told them apart no better than one constant does. Hydrogenated silicon came out at a third of the measured value, and a bulk diamond-like carbon at under a tenth. Three carbon films read 0.8 to 1.5 at room temperature, and 0.4 to 0.9 at 100 K.", "numerical_tests": "In tests on ten networks' cells, more k-points moved the value at 300 K by 1% or less, and the Born charges' forces by up to 3%. Twice the atoms raised silicon's by 11%. VASP's force constants, with our own sum, agreed within about 1% in one cell.", "cautions": ["Some of these results are doubtful; see the notes after them."], "at_300_k_w_per_m_k": 2.05, "its_standard_error_over_the_cells": 0.03, "by_cell_at_300_k_w_per_m_k": {"1": 2.12, "2": 2.11, "3": 2.01, "4": 2.08, "5": 2.05, "6": 1.94}, "thermal_diffusivity_at_300_k_mm2_per_s": 0.745, "by_temperature_w_per_m_k": {"100 K": 0.488, "150 K": 0.938, "200 K": 1.38, "250 K": 1.75, "300 K": 2.05, "400 K": 2.48, "500 K": 2.74, "600 K": 2.91}, "notes_on_the_results": {"cautions": ["In every cell, halving or doubling the Gaussian changes the value at 300 K by 10 to 13%.", "In every cell, halving or doubling the Gaussian changes the value at 100 K by 33 to 40%.", "Cell 1: Its response to a field was very uneven, or off by over 10% by the program's estimate, so it was run again without the field.", "Cell 5: Its response to a field was very uneven, or off by over 10% by the program's estimate, so it was run again without the field."]}}, "minimum_thermal_conductivity": {"method": "Cahill and Pohl's formula, for comparison, with the speeds of sound from Voigt's averages of VASP's r²SCAN+rVV10 elastic constants. For those a learned potential proposed how the ions follow a strain.", "known_error": "For 17 films, the value at 300 K was a median 0.75 of the measured one, and 0.55 to 1.5 for eight in ten. It told them apart no better than one constant does.", "longitudinal_and_transverse_speeds_km_per_s": [14.3, 8.68], "at_300_k_w_per_m_k": 1.9, "at_high_temperature_w_per_m_k": 5.1}, "thermodynamics": {"method": "Our harmonic sums over the same r²SCAN+rVV10 modes of our DFT code, at constant volume.", "known_error": "They weren't checked against measurements. They leave out anharmonicity, expansion, the glass transition and the configurational entropy.", "heat_capacity_j_per_g_k": {"100 K": 0.106, "150 K": 0.283, "200 K": 0.502, "250 K": 0.727, "300 K": 0.935, "400 K": 1.27, "500 K": 1.51, "600 K": 1.67}, "vibrational_entropy_at_300_k_j_per_k_and_mole_of_atoms": 5.82, "zero_point_energy_mev_per_atom": 137.0}, "vibrations": {"method": "Our sums over the same harmonic r²SCAN+rVV10 modes and Allen–Feldman diffusivities of our DFT code, with the cells pooled. A participation ratio is 1 where all atoms share a mode's energy equally.", "known_error": "They weren't checked against measurements. In four cells of various glasses, VASP's wavenumbers agreed within about 5 cm⁻¹ (root mean square). So small a cell describes the lowest band poorly, and overstates a localised mode's participation ratio.", "columns": ["per cent of the modes", "their mean diffusivity in mm²/s", "per cent of the conductivity at 300 K", "their mean participation ratio at Γ", "per cent of the infrared intensity at Γ, by the Born charges of cells 3 and 4"], "by_wavenumber_per_cm": {"0 to 100": [0.1, 7.069, 2.2, null, 0.0], "100 to 200": [1.4, 2.861, 12.3, 0.15, 1.3], "200 to 300": [4.2, 1.355, 15.8, 0.36, 3.6], "300 to 400": [7.3, 0.933, 16.8, 0.46, 4.2], "400 to 500": [10.3, 0.754, 16.7, 0.49, 5.3], "500 to 600": [11.9, 0.664, 14.3, 0.52, 6.2], "600 to 700": [12.0, 0.571, 10.2, 0.53, 6.9], "700 to 800": [10.8, 0.458, 5.8, 0.5, 6.7], "800 to 900": [10.6, 0.319, 3.1, 0.44, 10.3], "900 to 1000": [10.8, 0.222, 1.7, 0.37, 15.0], "1000 to 1100": [9.6, 0.154, 0.8, 0.31, 17.4], "1100 to 1200": [6.8, 0.088, 0.2, 0.19, 14.2], "1200 to 1300": [3.0, 0.029, 0.0, 0.08, 5.4], "1300 to 1400": [0.9, 0.015, 0.0, 0.04, 2.7], "1400 to 1500": [0.2, 0.002, 0.0, 0.03, 0.7]}}, "run_times": ["r²SCAN+rVV10 relaxation, perturbation theory with a field and Allen–Feldman sums in our DFT code, 4 runs (100 atoms): 308 to 325 s each on 16 vCPUs (AMD EPYC).", "r²SCAN+rVV10 relaxation, perturbation theory and Allen–Feldman sums in our DFT code, 4 runs (100 atoms): 226 to 258 s each on 16 vCPUs (AMD EPYC)."]}